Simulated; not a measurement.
{"step": "Ti(CH3)Cl3* → TiCl3* + CH3*", "covered_by": "H*, 24 in the cell, or 17.1 a nm²", "face": "Al₃Ti(110)", "about": "Part of a network of reactions for the thermal atomic layer deposition of Al3Ti on itself. The slab was cut from the crystal at rev-vdW-DF2's lattice (a = 3.833, c = 8.610 Å), and is 8.1 Å thick, with its lowest 57% of atoms held and Al outermost. In rev-vdW-DF2 it had the lowest surface energy of 23 endings of 9 low-index faces that aren't polar, each in its smallest cell, at chemical potentials midway between those of the film's equilibria with its two neighbouring solids. In rev-vdW-DF2's tests of this slab with Cl, CO and an adatom, a finer k-mesh than the energies' moved an energy of adsorption by up to 0.03 eV (1.9%), a wider cell (where the site was the same) by 0.007 eV (0.5%), and more held layers by 0.07 eV (4.5%), where the percentages are of those energies' mean size.", "method": "Plane-wave PAW DFT in our DFT code. rev-vdW-DF2 made the structures and vibrations, from starts that learned potentials proposed, and r²SCAN+rVV10, optB88-vdW and RPBE are single points on those structures. optB88-vdW is close kin to rev-vdW-DF2, so their agreement shows little. RPBE has no dispersion, so it binds large fragments too weakly, to the slab and to each other. A star marks what is adsorbed. Energies are electronic, with no zero-point energy unless they say so. PET-MAD ran with D3 dispersion. The slab is Al66Ti18, with its lowest 48 atoms held, in a cell of 1.40 nm² by 27.5 Å, with a dipole correction. Its k-mesh is 2×2 shifted for structures and 3×3 shifted for energies, which are extrapolated from a Gaussian smearing of 0.2 eV. Each energy had a search for lower electronic states. rev-vdW-DF2's also tested for a magnet, and the other methods have spin only where it found one. In a bond or a structure the slab's atoms are marked (s) and the layer's (l), and z is from the slab's highest atom under the layer alone. Atoms count as bonded within 1.22 times the sum of their covalent radii plus 0.1 Å, and hollows of different stacking aren't told apart. Wavenumbers are with the slab held still, so by the reduced mass the stretch of a bond to one of its atoms is too low, by up to about half where that atom is much the lighter. The layer is held still too, so the stretch of a heavy atom's bond to one of its light atoms can be several times too low. The layer's copies are spectators, and whatever the equation names is added to them. Every structure has that same count, which stay whole on the slab but are arranged anew, and its energy is taken against the layer alone, as its own search arranged it, which needn't be the lowest way. What is added can squeeze the spectators into the rest of a small cell, which can cost more than on a wide face at this coverage. Only a metal atom that is added, bare or in a complex, may bond to spectators, and not if one of its ligands is their like. Any other bond to one counts as another species, and so as another step. Whether such a layer would form, or last at a process's temperature, isn't tested here. Each reactant and product is at its lowest found, in a cell of its own with the whole layer. But Ti(CH3)Cl3* was sought by landing the free molecule, so a lower form may lie behind a barrier. A path may pass through such a form, and the values still count from the given one.", "the_layer_alone_in_rev-vdW-DF2": {"copies_by_their_bonds": {"H to 2 Al": 11, "H to 1 Al and 1 Ti": 8, "H to 2 Al and 1 Ti": 5}}, "search": "The learned potential PET-MAD began 18 scans and 40 guesses with the bonds half made, tried tops in 80 further arrangements of the spectators, and refined the lowest. A further search put DFT's top on the clean face among the spectators. DFT tried only the lowest few paths, and a lower one may exist. Moves between sites, of the spectators too, are taken to be faster than the step.", "known_errors": ["Against 15 barriers of small molecules on Ru, Rh, Ir and NiAl, derived from measurements (three are those of functionals that match molecular beams, one of them RPBE), the mean absolute error was 0.41 eV (46% of the mean size) in rev-vdW-DF2, 0.50 (55%) in r²SCAN+rVV10, 0.35 (39%) in optB88-vdW and 0.16 (18%) in RPBE. On average rev-vdW-DF2 put the 7 from the gas 0.56 eV (77%) too low, the 5 splittings on the surface 0.29 eV (31%) too low and the 3 recombinations 0.28 eV (22%) too high. In rev-vdW-DF2, 29 differences between them of over 0.2 eV (0.87 on average) were 58% off, and 86% had the right sign. So rev-vdW-DF2 missed our pass mark (0.2 eV and 25%, with differences under 50% off and 85% right in sign). RPBE met it. Trends between faces are barely tested. No measured case had a halogen, a precursor or a large ligand, or was on Mo or a silicide.", "In all 26 whole reactions that were checked against tabulated enthalpies (of metal halides, carbonyls and RuO₄), all four methods put the way from the gaseous precursor to the film too far uphill, by a mean 1.6 to 1.9 eV a molecule (47% to 57% of the mean size). Their spread doesn't show this error, and how it's shared among the steps is unknown.", "That check is of clean faces. Among spectators only two values were checked, water's binding among O on Ru and CO's barrier to burning among O on Rh (with 0.44 of a layer, against the measured 0.5), and the mean absolute error was 0.18 eV (20% of the mean size) in rev-vdW-DF2, 0.33 (37%) in r²SCAN+rVV10, 0.18 (21%) in optB88-vdW and 0.27 (30%) in RPBE. These are too few for a pass.", "A lower arrangement may exist. A fragment that is no step's reactant has seldom had such a start.", "Of 161 random states and tops on covered faces, a search twice as long from another seed found one lower by over 0.1 eV for 29 (18%), by 1.12 eV at most, and only a higher one for 25. It found one for 1 of the 2 that had none.", "In 14 random cases with no spin in the narrower cells, VASP's r²SCAN+rVV10 gave the saddles' heights over their two ends within 0.008 eV of this program's on average (1.0% of their mean size), and 0.04 eV at worst."], "outcome": "The top is a saddle that was converged on DFT's forces, with a negative curvature along its mode. DFT relaxations from its two sides gave the structures before and after it. Those could stop at 0.05 eV/Å, so either may be a shelf and no true minimum.", "top_above_the_reactants_eV": {"covered": {"rev-vdW-DF2": 0.2, "r²SCAN+rVV10": 0.04, "optB88-vdW": 0.2}, "clean": {"rev-vdW-DF2": 0.63, "r²SCAN+rVV10": 0.59, "optB88-vdW": 0.64, "RPBE": 0.53}}, "top_above_the_free_molecule_eV": {"covered": {"rev-vdW-DF2": -0.8, "r²SCAN+rVV10": -1.04, "optB88-vdW": -0.96, "RPBE": 0.41, "range": "1.45 eV, 181% of their mean size (0.24 eV without RPBE)", "signs": "differ, but only by RPBE's"}, "clean": {"rev-vdW-DF2": -1.61, "r²SCAN+rVV10": -1.74, "optB88-vdW": -1.61, "RPBE": -0.39}}, "rise_of_the_top_from_the_clean_face_eV": {"rev-vdW-DF2": 0.81, "r²SCAN+rVV10": 0.7, "optB88-vdW": 0.65, "RPBE": 0.81, "range": "0.16 eV, 22% of their mean size (0.16 eV without RPBE)", "signs": "agree"}, "rates": {"about": "By transition-state theory, at kT/h over the highest in free energy of the top and the two sides, with no tunnelling, diffusion or count of equivalent paths. Where two fragments meet, a constant is per site, and is to be multiplied by both coverages. The adsorbate's atoms vibrate harmonically on a rigid slab, with imaginary modes and those under 50 cm⁻¹ raised to that, which understates the entropy of what is loosely bound. They leave out the layer's own vibrations and the entropy of its arrangements. The products apart have no energy here, so no rise to them is counted.", "°C": [200, 300, 400], "forward": {"rev-vdW-DF2_zero_point_change_to_the_top_eV": 0.0, "rev-vdW-DF2_prefactor_over_the_top_at_300_°C_per_s": "1.2e+12", "log10_rate_constant_per_s": {"rev-vdW-DF2": [10.0, 10.4, 10.6], "r²SCAN+rVV10": [11.7, 11.7, 11.8], "optB88-vdW": [10.0, 10.4, 10.6], "RPBE": [6.7, 7.6, 8.3], "range": [5.0, 4.1, 3.5], "range_without_RPBE": [1.7, 1.3, 1.2]}}, "from_the_gas": {"about": "Of an ideal gas that is trapped at every collision, and then either leaves or takes this step, on 15 sites a nm². It assumes a free way to where the path begins, which may be a ready hole in the layer, so the real chance may be orders of magnitude lower.", "collisions_per_site_and_s_at_10_Pa": [6200.0, 5600.0, 5200.0], "log10_chance_per_collision_if_the_way_in_is_free": {"rev-vdW-DF2": [0.0, 0.0, -0.1], "r²SCAN+rVV10": [0.0, 0.0, 0.0], "optB88-vdW": [0.0, 0.0, 0.0], "RPBE": [-10.1, -9.1, -8.4], "range": [10.1, 9.1, 8.4], "range_without_RPBE": [0.0, 0.0, 0.1]}}}, "in_rev-vdW-DF2": {"apart": {"Ti(CH3)Cl3*": "Cl to 1 Al; Ti to a spectator's H"}, "along_the_path": {"before": {"eV_against_the_top_on_the_structures_mesh": -0.07, "parting_Ti1–C2_Å": 2.49, "bonded": "Ti to 2 Al; C to 1 Al; Cl to 1 Al; Ti to a spectator's H (×2)"}, "top": {"eV_against_the_top_on_the_structures_mesh": 0.0, "parting_Ti1–C2_Å": 2.95, "bonded": "Ti to 1 Al; C to 1 Al; Cl to 1 Al; Ti to a spectator's H"}, "after": {"eV_against_the_top_on_the_structures_mesh": -0.43, "parting_Ti1–C2_Å": 4.3, "bonded": "Ti to 2 Al; C to 1 Al; Ti to a spectator's H"}}, "at_the_top": {"bonds_to_the_slab_Å": {"Ti1–Al(s)": [2.8], "C2–Al(s)": [2.02], "Cl7–Al(s)": [2.4]}, "own_bonds_Å": {"C2–H3": 1.11, "C2–H4": 1.1, "C2–H5": 1.11, "Ti1–Cl6": 2.22, "Ti1–Cl7": 2.41, "Ti1–Cl8": 2.26}, "bader_charge_e": -0.92, "bader_charges_e": {"Ti1": 1.68, "C2": -0.68, "H3": -0.06, "H4": 0.02, "H5": -0.0, "Cl6": -0.54, "Cl7": -0.73, "Cl8": -0.61}, "work_function_eV": {"the_layer_alone": 4.11, "with_it": 4.74}, "moment_of_the_cell_μB": 0.92, "wavenumbers_cm-1": "28 50 53 65 85 94 109 126 165 183 188 213 278 381 434 451 590 616 1194 1350 1425 2827 2907 3006", "to_the_nearest_spectators_Å": ["Ti1–H(l) 1.82", "Ti1–H(l) 2.32", "Cl7–H(l) 2.86"], "structure_Å": "Ti1 0.00 0.00 2.39; C2 2.86 0.64 2.04; H3 2.26 -0.07 2.66; H4 2.78 1.64 2.48; H5 3.88 0.27 2.24; Cl6 0.02 1.49 4.03; Cl7 -2.39 -0.14 2.19; Cl8 0.50 -2.14 2.92; Al(s) -0.25 0.93 -0.24; Al(s) 2.60 0.69 0.04; Al(s) -2.91 0.68 -0.01; H(l) 0.36 1.39 1.27; H(l) 0.90 -0.46 0.30; H(l) -4.33 1.49 0.84"}}, "notes": ["Ti(CH3)Cl3* is bound differently on the clean face (Ti to 4 Al and 1 Ti; C to 1 Al; Cl to 1 Al (×3)), so the two faces' values are of unlike states."], "doubts": ["The barrier to getting through the layer from the gas has no estimate here, and may be what limits this step.", "Some of these results are doubtful; see the notes after them."], "notes_on_the_results": {"doubts": ["On a rigid slab the saddle has no imaginary mode, so its lowest one is left out of the rates.", "The clean face's top had the program's warning on its electronic state: unconfirmed state."]}, "run_times": ["a search for a fragment's layers with the learned potential PET-MAD (117 atoms): 3,284 s on 16 vCPUs (AMD EPYC).", "anneals by molecular dynamics, and relaxations with a learned potential, and not DFT (108 atoms): 107 s on one shared H100.", "relaxations with a learned potential, and not DFT (108 atoms): 2 s on one shared H100.", "rev-vdW-DF2 relaxation of a slab in our DFT code, 5 runs (108 atoms): 65 to 181 s each on 16 vCPUs (AMD EPYC, Intel Xeon).", "rev-vdW-DF2 single point on a slab in our DFT code, with a search for lower electronic states, 3 runs (108 atoms): 59 to 300 s each on 16 vCPUs (AMD EPYC, Intel Xeon).", "a search for a fragment's poses with the learned potential PET-MAD (92 atoms): 869 s on 16 vCPUs (Intel Xeon).", "a search for a step's saddles with the learned potential PET-MAD, 3 runs (92 to 116 atoms): 1,811 to 3,615 s each on 16 vCPUs (AMD EPYC, Intel Xeon).", "a search for a fragment's poses among spectators with the learned potential PET-MAD (116 atoms): 1,170 s on 16 vCPUs (Intel Xeon).", "rev-vdW-DF2 search for a saddle and its ends in our DFT code, with the learned potential PET-MAD choosing the steps, 3 runs (116 atoms): 838 to 1,523 s each on 16 vCPUs (AMD EPYC, Intel Xeon).", "r²SCAN+rVV10 single point on a slab in our DFT code, with a search for lower electronic states (108 atoms): 124 s on 16 vCPUs (AMD EPYC).", "optB88-vdW single point on a slab in our DFT code, with a search for lower electronic states (108 atoms): 44 s on 16 vCPUs (AMD EPYC).", "RPBE single point on a slab in our DFT code, with a search for lower electronic states (108 atoms): 29 s on 16 vCPUs (AMD EPYC).", "rev-vdW-DF2 single point on a slab in our DFT code, with a search for lower electronic states (116 atoms): 186 s on 32 vCPUs (Intel Xeon).", "r²SCAN+rVV10 single point on a slab in our DFT code, with a search for lower electronic states (116 atoms): 556 s on 32 vCPUs (Intel Xeon).", "optB88-vdW single point on a slab in our DFT code, with a search for lower electronic states (116 atoms): 115 s on 32 vCPUs (AMD EPYC).", "RPBE single point on a slab in our DFT code, with a search for lower electronic states (116 atoms): 115 s on 32 vCPUs (Intel Xeon).", "rev-vdW-DF2 force constants of an adsorbate by finite differences in our DFT code, 2 runs (116 atoms): 687 to 1,216 s each on 16 vCPUs (Intel Xeon)."]}